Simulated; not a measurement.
{"film": "amorphous InGaZnO₄", "defect": "one added H", "method": "Plane-wave PAW DFT in VASP 6.6.1, with the potentials In_d, Ga_d_GW, Zn, O and H, at 450 eV, in a periodic amorphous cell of about 72 metal atoms, made self-consistent at the one k-point (¼, ¼, ¼). Each run begins with a rough one in PBEsol, which in a charged cell gives a BRMIX warning, as it starts from neutral atoms. Every run is a single point at a structure that r²SCAN relaxed in our DFT code, in a cell that a learned potential had quenched. A defect's structure is a minimum from a search about one site. It needn't be the lowest there, nor its charge the stable one. The cell has one defect for about 100 O, and a uniform background cancels any charge. Its O are matched to the perfect film's by the least movement, which also names any vacant site, and a distance from the defect is from the nearest of that site and its H. r²SCAN and LAK are meta-GGAs, and HSE06 is a screened hybrid. A quadrupole coupling, as NMR sees it, is C_Q = eQV_zz/h, where V_zz is the largest principal value in size of the electric field gradient at the nucleus, with the atoms at rest and no spin. η is that tensor's asymmetry, from 0 to 1, and near 1 the sign of C_Q means little. Q is 2.85783 for ²H, −25.58 for ¹⁷O, 772 for ¹¹⁵In, 107 for ⁷¹Ga and 122 for ⁶⁷Zn, in mb (Pyykkö, Mol. Phys. 116, 1328, 2018), the last good to 8%. The cores are frozen, so their polarisation is left out. The atoms described are any H, any hydroxyl's O, the nearest metal to any H on metal and, where electrons are trapped, the nearby metal or pair of metals whose spheres gain most s electrons in r²SCAN. Beside an H, those must also match the metals that hold the electrons in our DFT code. If that leaves no O or no metal, the most changed one is added, which is that within 4 Å whose 1s level the defect moves most, up or down. In, Ga and Zn count as bonded to O within 2.65, 2.35 and 2.5 Å, and to H within 2.45, 2.2 and 2.25, and H to O within 1.3.", "film's_making": "The film is modelled by 8 cubic, periodic and stoichiometric cells of 168 atoms, with no surface and no hydrogen of their own. A learned potential cooled each from a melt, at 10 K/ps from 1,900 to 700 K, at no pressure. r²SCAN relaxed the cells to zero pressure, though a cube keeps a shear stress of about 1 GPa, and aged them: it put a vacancy (neutral, and +2) or a proton at each O, or a hydride beside each metal atom, relaxed, undid that and relaxed again, and kept any form that was over 0.04 eV lower with no O–O or metal–metal bond. A wider search can still find lower ones. A sputtered or ALD film isn't made so, and its structure may differ.", "known_errors": "Against PySCF's r²SCAN with all electrons in 11 small molecules, the gradients at In, Ga and Zn were on average 10 to 12% too small with the usual potentials, and 2 to 4% with semicore ones, which free the next s and p shells. With either they were about 4% too small at O, and 3% too large at H. In four cells of amorphous InGaZnO₄, semicore potentials raised In's by 10%, Ga's by 9% and Zn's by 4%. No value here is corrected for that. In five defects' cells with the usual potentials, a cutoff of 600 eV or four k-points moved an element's in r²SCAN by under 1% on average. No larger cell was tried, and no second code has repeated a film.", "lab_check": "Against seven measured couplings of Zn, Ga and O in crystalline oxides and hydroxides, r²SCAN's median miss was 20%, which misses our bar of 15%, LAK's 20% and HSE06's 18%. r²SCAN's were 20 to 26% too small at three Ga, 43% at the one Zn, and up to 17% too large at three O. With semicore potentials, which we tried afterwards, its median miss was 18%. We found none at In or H, or in a film.", "series": "Quadrupole couplings: added H atoms in amorphous InGaZnO₄", "cell": {"name": "cell 3, site 99", "atoms_with_no_defect": "In24 Ga24 Zn24 O96", "side_Å": 12.92, "film's_density_g/cm³": 5.84}, "charge": "−1", "hydrogen_is": "a hydroxyl", "atoms_within_4_Å_of_the_defect_or_described_below,_by_their_numbers_in_this_cell,_xyz_in_Å": "H 168: 0.00 0.00 0.00; O 141: 0.71 0.00 -0.66; O 85: -0.73 0.76 2.25; Zn 57: 0.73 1.74 -1.82; O 129: -0.99 -1.99 1.48; Zn 49: 0.67 -2.07 -1.63; In 0: 2.73 0.04 0.18; O 112: -2.83 -0.60 0.49; O 116: -1.22 -1.91 -1.86; O 75: -1.50 1.29 -2.17; Ga 36: -2.04 -0.60 2.25; O 94: 2.46 -1.91 1.03; Ga 27: -1.69 -0.45 -2.80; O 79: 2.67 1.90 -0.96; In 8: -2.23 -2.58 -0.10; Zn 53: -2.52 2.17 -0.84; In 3: 0.70 -2.30 2.49; In 10: 1.06 1.31 3.06; O 100: 2.65 1.52 1.75; O 99: -1.86 3.06 0.76; O 150: 0.99 -3.61 -0.52; O 149: 1.88 -1.53 -2.97; Zn 65: -1.53 2.50 2.72", "about_this_form": ["A wider search in r²SCAN has since found a lower form at this site and charge.", "Its H is bonded as at charge +1, and metals nearby trap the two further electrons. Except in Ga-rich films with no In, such forms nearly always lie over their site's form at +1 in HSE06, even with the Fermi level at the conduction edge.", "The film doesn't go back once this defect is undone, so its changes include a lasting rearrangement."], "nuclei": [{"nucleus": "²H of atom 168", "is": "a hydroxyl's H", "neighbours_(and_how_many_O_each_metal_has)": "nearest O at 0.972 and 2.49 Å; its O has Zn at 2.09 Å (5 O), In at 2.18 Å (6 O), Zn at 2.28 Å (4 O)", "C_Q_MHz": {"r²SCAN": 0.284, "LAK": 0.285, "HSE06": 0.285}, "η": {"r²SCAN": 0.03, "LAK": 0.03, "HSE06": 0.03}}, {"nucleus": "¹⁷O of atom 141", "is": "a hydroxyl's O", "neighbours_(and_how_many_O_each_metal_has)": "Zn at 2.09 Å (5 O), In at 2.18 Å (6 O), Zn at 2.28 Å (4 O); H at 0.972 Å", "from_the_defect_Å": 0.97, "in_the_perfect_film": "Ga at 1.85 Å (4 O), Zn at 1.97 Å (5 O), In at 2.12 Å (5 O)", "moved_from_there_Å": 0.5, "in_the_perfect_film_in_r²SCAN": {"C_Q_MHz": 5.02, "η": 0.53}, "C_Q_MHz": {"r²SCAN": -6.03, "LAK": -6.29, "HSE06": -6.04}, "η": {"r²SCAN": 0.38, "LAK": 0.35, "HSE06": 0.39}}, {"nucleus": "⁷¹Ga of atom 36", "is": "a metal with a share of the trapped electrons", "neighbours": "O at 1.88, 1.91 and 1.93 Å; nearest metal Ga at 2.70 Å", "from_the_defect_Å": 3.1, "in_the_perfect_film": "O at 1.83, 1.85, 1.87 and 1.89 Å; nearest metal In at 3.02 Å", "moved_from_there_Å": 1.92, "s_electrons_gained_in_r²SCAN": 0.13, "in_the_perfect_film_in_r²SCAN": {"C_Q_MHz": 18.3, "η": 0.18}, "C_Q_MHz": {"r²SCAN": -21.5, "LAK": -23.4, "HSE06": -23.0}, "η": {"r²SCAN": 0.95, "LAK": 0.88, "HSE06": 0.9}}], "other_atoms_within_4_Å": {"columns": "the atom (and its neighbours), its distance from the defect in Å, C_Q in MHz in the perfect film in r²SCAN, the same here in r²SCAN, LAK and HSE06, and η here in r²SCAN", "rows": ["O 85 (InGaZn) 2.49 4.53 -4.82 -4.47 -5.09 0.89", "Zn 57 (5 O) 2.62 -25.8 19.4 19.8 19.6 0.87", "O 129 (In2Ga) 2.67 5.74 5.35 4.94 5.61 0.38", "Zn 49 (4 O, was 3 O) 2.71 51.9 35.3 36.3 36.2 0.27", "In 0 (6 O, was 5 O) 2.73 219 135 136 140 0.54", "O 112 (InGa2) 2.93 5.51 3.38 3.15 3.57 0.43", "O 116 (InGaZn) 2.93 4.54 4.40 4.06 4.58 0.76", "O 75 (InGaZn2) 2.94 3.48 2.11 1.99 2.24 0.68", "O 94 (In2GaZn) 3.28 -3.71 3.15 -3.00 3.31 0.98", "Ga 27 (4 O) 3.30 -13.6 15.0 15.1 -15.7 0.97", "O 79 (In3Zn) 3.41 1.16 0.82 0.76 0.86 0.57", "In 8 (6 O) 3.41 -143 -138 -136 -146 0.62", "Zn 53 (4 O) 3.43 17.1 24.2 24.7 24.7 0.62", "In 3 (5 O) 3.46 224 -255 -252 -269 0.89", "In 10 (5 O) 3.49 233 -229 -228 -246 0.83", "O 100 (In3Zn) 3.52 1.97 2.00 1.84 2.16 0.42", "O 99 (InGaZn2, was InZn2) 3.66 4.27 -2.23 -2.06 -2.38 0.53", "O 150 (GaZn2) 3.78 5.83 4.94 4.61 5.10 0.31", "O 149 (In2Zn) 3.83 5.02 5.70 5.26 5.96 0.22", "Zn 65 (5 O) 4.00 25.9 21.9 22.3 22.0 0.49"]}, "run_times": ["r²SCAN ground state, with core levels and field gradients, in VASP, 2 runs (168 to 169 atoms): 440 to 715 s each on 16 vCPUs (AMD EPYC, Intel Xeon).", "LAK ground state, with core levels and field gradients, in VASP (169 atoms): 1,076 s on 16 vCPUs (AMD EPYC).", "HSE06 ground state, with core levels and field gradients, in VASP (169 atoms): 3,061 s on 16 vCPUs (AMD EPYC)."]}